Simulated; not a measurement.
{"title": "A matched pair for the selective deposition of Ru: RuO₄, with SiMe₃(NMe₂) as the inhibitor, on Ru(0001) and on SiO₂", "precursor": "RuO₄ [ruthenium tetroxide]", "inhibitor": "SiMe₃(NMe₂) [(dimethylamino)trimethylsilane]", "co-reactant": "H₂ [hydrogen]", "series": ["Selective deposition: each precursor, after SiMe₃(NMe₂) [(dimethylamino)trimethylsilane], on two surfaces. The first is bare Ru(0001), and the second is amorphous SiO₂ with 4.1 OH per nm²", "Selective deposition: RuO₄ [ruthenium tetroxide], after each inhibitor, on two surfaces. The first is bare Ru(0001), and the second is amorphous SiO₂ with 4.1 OH per nm²"], "method": "Plane-wave PAW DFT, on periodic slabs. Learned potentials quenched any glass and proposed the poses and paths, and r²SCAN+rVV10 refined the lowest, so it gives the structures, bond lengths and charges. The other functionals' energies are single points on those structures, with hybrids only where the slab has a gap. A lower pose or path may exist, and only a few sorts of first reaction were searched. On a layer those were up to three sorts at what is left of the surface, and one attack on the inhibitor.", "known_errors": "Such calculations failed our test of whether they predict a measured selectivity. A kinetic rule, which we fixed beforehand, turned their energies into a call of growth on one surface, on the other, or with no selectivity. It was right for 22 of 50 published cases (44%), where always saying “no selectivity” is right for 25. Of the 25 selective cases it got 6 and had 3 backwards, and it called 9 of the other 25 selective. Where all the functionals agreed it was right for 19 of 38. On 24 further cases it got 11, as does that same guess. This tests the slabs, the energies and that rule together, and says nothing of any one energy's accuracy. The simpler comparisons of rates that are given here weren't tested themselves, and neither they nor the methods' agreement should be read as a forecast of whether or where a film grows. Each surface is one small, ideal patch, which is taken to stay as it is. A rate is that of the most reactive site that was found, however scarce, so a face with few such sites can seem as reactive as one with many. Steps, grain boundaries, dirt, later reactions, the precursor's decomposition in the gas and the growth of nuclei are left out, so a ratio of first steps' rates isn't a film's selectivity. This method's transition states missed our check against measurements: r²SCAN+rVV10 put 18 of 19, mostly of small molecules on silicon and metals, lower against the gas than experiments do, and was off by 0.38 eV on average (76% of their mean size, or 3.7 decades in a rate at 250 °C), and rev-vdW-DF2 by 0.30 eV (59%). A second check judged r²SCAN+rVV10's mean errors by pass marks that we fixed beforehand. Its measurements are mostly of small molecules, and its desorptions mostly of weakly bound ones, near 200 K. The 55 free-energy barriers to desorption from metals were 22% off, mostly too high, which passes, but is no better than guessing one value for all (rev-vdW-DF2 was 30% off, mostly too low, and misses). Without Au and Ag r²SCAN+rVV10's error is 32%, which would miss. The 31 on bare oxides and graphite were 18% off, which passes (rev-vdW-DF2 was 29% off, and misses). The 20 prefactors of desorption were 1.5 decades off, mostly too high, which only just passes, but is no better than guessing one value for all. The 16 free-energy barriers to a first reaction on metals were 26% off, mostly too low, which misses (rev-vdW-DF2 was 26% off, mostly too low, and misses). The 14 free-energy barriers to a layer's decomposition on metals were 51% off, mostly too high, which misses, and is no better than guessing one value for all (rev-vdW-DF2 was 50% off, and misses). The worst was four times too high, in a perfect layer that left its fragments no free site, and 3 more layers gave no value. The 10 chances that a precursor reacts at a collision were 4.2 decades off, too high in 8, which misses, and is no better than guessing one value for all (rev-vdW-DF2 was 4.0 decades off, too high in 8, and misses). About half of those references are our estimates from the dose that saturates a face, whereas the calculation is for its best site. The 12 chances that H₂ or CH₄ reacts at a collision with a metal were 1.6 decades off, too high in 12, which passes (rev-vdW-DF2 was 1.0 decades off, too high in 10, and passes). The 43 full layers' densities were 27% off, which misses. On metals the outcome was right for 42 of 43 molecules that react on heating, and 18 of 27 that leave whole, which misses. Another 5 of its slowest cases hadn't ended. No rate was checked for a precursor of Mo, Ru or Hf, on a native oxide, or for any precursor on a layer. The SiO₂ slab isn't in its lowest form. The values here count from the slab as it was prepared, unless they say otherwise.", "definitions": "Energies are electronic ones, in eV, with no zero-point term. A binding energy, a top and a reaction energy count from the surface and the molecule apart, and are negative where they lie lower. A reaction's top is its highest saddle, or what stands in for one, and its products may lie higher still. Its barrier is that top above the whole molecule's bound state, as it's given. No barrier was searched between that state and the gas or a path's start, so the desorption barrier is taken as the binding's size. A reaction's values are those of the site where its path was followed, and its product may lie lower at another. A table of the fastest reaction's rates takes each method's own fastest at each temperature. But on a layer each reaction's way in from the gas was followed too, and gives the top where it's the harder step. A layer's loss counts from the intact layer, with any co-reactant apart. It's that of one of the better-held molecules, so a weaker one may go sooner, and the last ones later. A method that has no value for it is given r²SCAN+rVV10's in the fates. Those and the uptakes are a freshly dosed layer's, before any co-reactant. A star marks what is bound to the surface, and ·H a molecule or ligand that has taken up a hydrogen.", "rates": {"about": "Rates are by transition-state theory, from each named method's energies on r²SCAN+rVV10's structures, with a value for each temperature. The spread is the range of the methods' logarithms. rev-vdW-DF2 and optB88-vdW are close kin, so their agreement shows little. Gases are ideal, with their translation, rigid rotation, symmetry number and spin. Calculated vibrations are r²SCAN+rVV10's harmonic ones, of the whole molecule and of the surface's light atoms that it engages. A small imaginary one counts as real, and any under 50 cm⁻¹ is raised to that. Vibrations from the clean face are r²SCAN+rVV10's harmonic ones for the same sort of state without the inhibitor, so they leave out any entropy that crowding takes. Estimated vibrations come from a rule of ours, which turns a gas's rigid motions into soft vibrations and is fitted to calculated ones, so their prefactors are only typical ones. On 919 calculated states, most of them outside that fit, it misses the free energy's thermal part by 12% on average (about 13-fold in a rate at 280 °C), and by far more with bulky ligands, so it's shifted to match a like calculated state where there is one. Every site is taken to cover 0.2 nm², to match the calculated one, to ignore its neighbours and to trap each molecule that strikes it while it's empty. Desorption follows from that by detailed balance. “At once” marks a constant over kT/h, about 10¹³ s⁻¹, where this theory fails and no spread is given. A reaction's rate is how fast an unreacted site is converted for good, if that were its only reaction. A product can fall back until its by-product leaves, or until a further step uses it up, which is assumed to take a second. Only the time that a site spends unreacted is counted, so a rate can exceed that step's. A reaction with no barrier, whose product lies below the bound molecule, is taken straight from the gas, with no wait as that molecule, so its rate is an upper limit. A layer's group that leaves as a molecule counts as lost only once it's in the gas. An H atom that splits off an arriving molecule on a metal is assumed not to return. The rate includes the wait for a molecule, so it can't exceed the collisions, and methods that all reach that limit may still differ on the barrier. Tunnelling, other conformers and a weakly bound molecule's free gliding are left out, so the spread isn't the whole error. These are single steps on an ideal face, and not rates of growth.", "celsius": [150, 250, 350], "pressures_Pa": {"precursor": 10, "inhibitor": 100, "co-reactant": 100}}, "surfaces": {"Ru(0001)": {"is": "bare Ru(0001)", "work_function_eV": {"r²SCAN+rVV10": 5.15}}, "SiO₂": {"is": "amorphous SiO₂ with 4.1 OH per nm²", "note": "This is one patch of 1.5 nm² of one glass, whose sites differ from each other and from other patches'. It has strained small rings, and hollows about 5 Å deep.", "slab's_band_edges_from_the_vacuum_eV": {"r²SCAN+rVV10": {"highest_filled": -8.15, "lowest_empty": -1.93}, "HSE06-D3(BJ)": {"highest_filled": -9.09, "lowest_empty": -1.75}}}}, "precursor_on_the_clean_surfaces": {"Ru(0001)": {"cell": "1.01 nm², 64 atoms before the gas, 3×3 k-points and 540 eV", "doubts": ["Some of these results are doubtful; see the notes after them."], "whole_molecule": {"held_by": "9 bonds between its O and the face's Ru and 1 bond between its Ru and the face's Ru", "shortest_distances_Å": {"its O to the face's Ru": 2.13, "its Ru to the face's Ru": 2.78}, "its_most_stretched_bond": "Ru–O, by 17%", "bader_charge_of_the_bound_molecule_e": -1.9, "binding_energy_eV": {"r²SCAN+rVV10": -4.76, "rev-vdW-DF2": -4.09, "optB88-vdW": -4.15, "spread": "0.67 eV (14%)"}, "vibrations": "calculated", "desorption": {"log10_prefactor_per_second_at_250_C": 16.8, "log10_rate_constant_per_second": {"r²SCAN+rVV10": [-39.2, -28.5, -21.2], "rev-vdW-DF2": [-31.1, -21.9, -15.7], "optB88-vdW": [-31.9, -22.5, -16.2], "spread": [8.1, 6.6, 5.5]}}}, "fastest_reaction_by_r²SCAN+rVV10_at_250_C": {"equation": "RuO₄ → RuO₃* + O*", "doubts": ["Some of these results are doubtful; see the notes after them."], "sort": "scission of its Ru–O bond", "lengths_at_its_top_Å": {"Ru–O, parting": 2.31}, "bader_charge_of_the_gas's_atoms_at_its_end_e": -2.4, "reaction_energy_eV": {"r²SCAN+rVV10": -5.64, "rev-vdW-DF2": -4.83, "optB88-vdW": -4.86, "spread": "0.81 eV (14%)"}, "vibrations": "calculated", "notes_on_the_results": {"doubts": ["One of its bonds parts where no saddle was located, so its saddle is that of another stage.", "Its reaction energy is that of a lower form of the product, to which no way was calculated."]}}, "notes_on_the_results": {"doubts": ["The search for poses also met a reacted state (RuO₄ → RuO₂* + O* + O*) at about -6.7 eV in r²SCAN+rVV10, below the bound molecule and every product on the surface that is given. No path to it is given, so the molecule may be held more firmly than these values and rates suggest.", "One of its paths starts from a minimum at about -5.3 eV in r²SCAN+rVV10, which lies below the bound molecule but wasn't counted as whole. A molecule that settles there is held more firmly, and may face higher barriers, than is given."]}}, "SiO₂": {"cell": "1.45 nm², 101 atoms before the gas, 1×1 k-points and 540 eV", "whole_molecule": {"held_by": "no bond or hydrogen bond, going by distances", "shortest_distances_Å": {"its Ru to the face's O": 3.24}, "bader_charge_of_the_bound_molecule_e": -0.02, "binding_energy_eV": {"r²SCAN+rVV10": -0.64, "rev-vdW-DF2": -0.49, "optB88-vdW": -0.7, "HSE06-D3(BJ)": -0.7, "ωB97M-V": -0.62, "spread": "0.21 eV (33%)"}, "vibrations": "calculated", "desorption": {"log10_prefactor_per_second_at_250_C": 15.2, "log10_rate_constant_per_second": {"r²SCAN+rVV10": [8.9, 10.1, 10.9], "rev-vdW-DF2": [10.6, 11.5, 12.1], "optB88-vdW": [8.2, 9.5, 10.4], "HSE06-D3(BJ)": [8.2, 9.6, 10.5], "ωB97M-V": [9.1, 10.3, 11.1], "spread": [2.4, 2.0, 1.7]}}}, "fastest_reaction_by_r²SCAN+rVV10_at_250_C": {"equation": "O–H* + RuO₄ → O–RuO₃(OH)*", "doubts": ["Some of these results are doubtful; see the notes after them."], "sort": "addition of the face's O–H to its oxo ligand", "lengths_at_its_top_Å": {"O–H, parting": 1.39, "H–O, forming": 1.07, "Ru–O, forming": 2.22}, "bader_charge_of_the_gas's_atoms_at_its_end_e": -0.1, "reaction_energy_eV": {"r²SCAN+rVV10": 0.51, "rev-vdW-DF2": 0.62, "optB88-vdW": 0.41, "HSE06-D3(BJ)": 0.64, "ωB97M-V": 0.67, "spread": "0.26 eV (51%)"}, "vibrations": "calculated", "log10_prefactor_per_second_at_250_C": 11.0, "notes_on_the_results": {"doubts": ["By r²SCAN+rVV10 at 250 °C its product mostly falls back, so its rate rests on the assumed further step, and would be higher if that is quicker."]}}}}, "inhibitor_on_the_clean_surfaces": {"Ru(0001)": {"cell": "1.01 nm², 64 atoms before the gas, 3×3 k-points and 510 eV", "whole_molecule": {"held_by": "1 bond between its N and the face's Ru", "shortest_distances_Å": {"its N to the face's Ru": 2.35}, "its_most_stretched_bond": "Si–N, by 5%", "bader_charge_of_the_bound_molecule_e": 0.03, "binding_energy_eV": {"r²SCAN+rVV10": -1.45, "rev-vdW-DF2": -1.1, "optB88-vdW": -1.15, "spread": "0.35 eV (24%)"}, "vibrations": "calculated", "desorption": {"log10_prefactor_per_second_at_250_C": 18.7, "log10_rate_constant_per_second": {"r²SCAN+rVV10": [1.7, 5.0, 7.2], "rev-vdW-DF2": [5.9, 8.4, 10.0], "optB88-vdW": [5.3, 7.9, 9.6], "spread": [4.2, 3.4, 2.8]}}}, "fastest_reaction_by_r²SCAN+rVV10_at_250_C": {"equation": "SiMe₃(NMe₂) → C₅H₁₄NSi* + H*, by C–H scission", "doubts": ["Some of these results are doubtful; see the notes after them."], "sort": "scission of one of its C–H bonds", "lengths_at_its_top_Å": {"C–H, parting": 1.45}, "bader_charge_of_the_gas's_atoms_at_its_end_e": -0.6, "reaction_energy_eV": {"r²SCAN+rVV10": -2.25, "rev-vdW-DF2": -1.81, "optB88-vdW": -1.68, "spread": "0.57 eV (25%)"}, "vibrations": "calculated", "log10_prefactor_per_second_at_250_C": 12.0, "notes_on_the_results": {"doubts": ["Its reaction energy is that of a lower form of the product, to which no way was calculated."]}}, "other_reactions": [{"equation": "SiMe₃(NMe₂) → SiMe₃* + NMe₂*", "doubts": ["Some of these results are doubtful; see the notes after them."], "r²SCAN+rVV10": {"reaction_energy_eV": -2.14}, "notes_on_the_results": {"doubts": ["No path was found.", "On its path the molecule comes near its periodic image, so the values include that contact.", "Its reaction energy is that of a lower form of the product, to which no way was calculated."]}}]}, "SiO₂": {"cell": "1.45 nm², 101 atoms before the gas, 1×1 k-points and 540 eV", "whole_molecule": {"held_by": "1 hydrogen bond between its N and the face's H", "shortest_distances_Å": {"its N to the face's H": 1.61}, "its_most_stretched_bond": "Si–N, by 3%", "bader_charge_of_the_bound_molecule_e": 0.12, "binding_energy_eV": {"r²SCAN+rVV10": -1.08, "rev-vdW-DF2": -1.06, "optB88-vdW": -1.3, "HSE06-D3(BJ)": -1.18, "ωB97M-V": -1.06, "spread": "0.24 eV (22%)"}, "vibrations": "calculated", "desorption": {"log10_prefactor_per_second_at_250_C": 18.4, "log10_rate_constant_per_second": {"r²SCAN+rVV10": [6.5, 8.8, 10.3], "rev-vdW-DF2": [6.8, 9.0, 10.5], "optB88-vdW": [4.0, 6.7, 8.6], "HSE06-D3(BJ)": [5.4, 7.9, 9.6], "ωB97M-V": [6.9, 9.1, 10.6], "spread": [2.9, 2.4, 2.0]}}}, "fastest_reaction_by_r²SCAN+rVV10_at_250_C": {"equation": "O–H* + SiMe₃(NMe₂) → O–SiMe₃* + HNMe₂", "doubts": ["Some of these results are doubtful; see the notes after them."], "sort": "exchange of its NMe₂ with the face's O–H", "lengths_at_its_top_Å": {"O–H, parting": 2.16, "H–N, forming": 1.02, "Si–O, forming": 1.93}, "reaction_energy_with_the_by_product_in_the_gas_eV": {"r²SCAN+rVV10": -0.99, "rev-vdW-DF2": -0.92, "optB88-vdW": -1.02, "HSE06-D3(BJ)": -1.01, "ωB97M-V": -1.0, "spread": "0.10 eV (10%)"}, "desorption_barrier_of_the_by_product_eV": {"r²SCAN+rVV10": 0.51, "rev-vdW-DF2": 0.47, "optB88-vdW": 0.66, "HSE06-D3(BJ)": 0.54, "ωB97M-V": 0.54, "spread": "0.19 eV (37%)"}, "vibrations": "calculated", "log10_prefactor_per_second_at_250_C": 12.1, "notes_on_the_results": {"doubts": ["An approximate top stands in for its transition state, so its rate is rough.", "Its top is a saddle that a separate search of ours found, and wasn't converged again here."]}}}}, "inhibitor_layers": {"Ru(0001)": {"form": "a layer of SiC₅H₁₄N from SiMe₃(NMe₂), held by C–Ru and N–Ru bonds (SiMe₃(NMe₂) → SiC₅H₁₄N* + ½ H₂)", "molecules_in_the_cell": 3, "molecules_per_nm2": 1.9, "height_Å": 5.4, "bonds_to_the_face": {"C–Ru": {"for_each_molecule": 3.0, "mean_Å": 2.33}, "N–Ru": {"for_each_molecule": 1.0, "mean_Å": 2.34}}, "share_of_the_face_hidden_from_above": 0.8, "widest_opening_from_above_Å": 1.8, "widest_opening_with_one_missing_Å": 7.6, "energy_of_adding_the_first_eV": {"r²SCAN+rVV10": -1.65, "rev-vdW-DF2": -1.35, "optB88-vdW": -1.29, "spread": "0.36 eV (22%)"}, "loss_by_heat": {"equation": "C₅H₁₄NSi* → CH₂* + C₄H₁₂NSi*", "doubts": ["Only the scission of one of each molecule's Si–C bonds was searched. Its other bonds may part far sooner.", "Some of these results are doubtful; see the notes after them."], "reaction_energy_eV": {"r²SCAN+rVV10": -0.73, "rev-vdW-DF2": -0.68, "optB88-vdW": -0.59, "spread": "0.14 eV (19%)"}, "vibrations": "calculated and estimated", "log10_rate_of_crossing_its_top_per_molecule_per_second": {"r²SCAN+rVV10": [10.1, 10.6, 11.0], "rev-vdW-DF2": [10.3, 10.8, 11.1], "optB88-vdW": [9.4, 10.1, 10.5], "spread": [0.9, 0.7, 0.6]}, "notes_on_the_results": {"doubts": ["By r²SCAN+rVV10 at 250 °C its product mostly falls back, so its rate of crossing is an upper limit on its decomposing by this path.", "Another proposed path, which might be lower, came to nothing in DFT.", "In C₅H₁₄NSi* → CH₂* + C₄H₁₂NSi* nothing was followed to the gas. Its products were reached by no joined path, and may still lie far above their lowest places. So the molecule may decompose nearly as fast as it crosses that top.", "Its reaction energy is that of a lower form of the product, to which no way was calculated."]}}, "loss_by_H₂": {"equation": "C₅H₁₄NSi* + H₂ → SiMe₃(NMe₂) + H*", "doubts": ["Some of these results are doubtful; see the notes after them."], "reaction_energy_with_the_by_product_in_the_gas_eV": {"r²SCAN+rVV10": 0.61, "rev-vdW-DF2": 0.45, "optB88-vdW": 0.54, "spread": "0.16 eV (26%)"}, "vibrations": "calculated", "log10_rate_per_molecule_per_second": {"r²SCAN+rVV10": [-1.6, 2.5, 4.5], "rev-vdW-DF2": [1.6, 3.6, 3.9], "optB88-vdW": [2.0, 3.4, 3.5], "spread": [3.6, 1.1, 1.0]}, "notes_on_the_results": {"doubts": ["Its path passes through a minimum at -1.14 eV in r²SCAN+rVV10, and its rate includes the wait there, with another state's vibrations standing in for that minimum's.", "This is of H₂'s binding. The face has rearranged under the bound molecule, in that 2 of its Ru–C and 1 of its Ru–H bonds parted. The binding includes that, and no barrier to it was searched for.", "This is of H₂'s binding. The bound molecule has a bond far longer than in the gas (H–H, by 31%), so it's only loosely called whole.", "The layer is crowded, in that its weakest molecule gains 0.4 eV less than a lone one in r²SCAN+rVV10. Any one molecule's loss can relieve that, so a fast loss may only thin the layer."]}}}, "SiO₂": {"form": "a layer of SiC₃H₉ from SiMe₃(NMe₂), held by Si–O bonds, in place of some of the face's H (SiMe₃(NMe₂) + H* → SiC₃H₉* + C₂H₇N)", "molecules_in_the_cell": 4, "molecules_per_nm2": 2.8, "height_Å": 3.1, "bonds_to_the_face": {"Si–O": {"for_each_molecule": 1.0, "mean_Å": 1.67}}, "share_of_the_face_hidden_from_above": 0.79, "widest_opening_from_above_Å": 3.2, "widest_opening_with_one_missing_Å": 5.1, "face's_protons_left_in_the_cell": {"O–H": 2}, "energy_of_adding_the_first_eV": {"r²SCAN+rVV10": -1.06, "rev-vdW-DF2": -0.97, "optB88-vdW": -1.11, "HSE06-D3(BJ)": -1.12, "ωB97M-V": -1.06, "spread": "0.15 eV (14%)"}, "loss_by_heat": {"equation": "C₃H₉OSi* + H* → C₃H₁₀OSi", "doubts": ["Some of these results are doubtful; see the notes after them."], "reaction_energy_with_the_by_product_in_the_gas_eV": {"r²SCAN+rVV10": 2.16, "rev-vdW-DF2": 1.95, "optB88-vdW": 2.21, "HSE06-D3(BJ)": 2.31, "ωB97M-V": 2.17, "spread": "0.36 eV (17%)"}, "vibrations": "calculated and estimated", "log10_rate_per_molecule_per_second": {"r²SCAN+rVV10": [-5.6, -1.4, 1.1], "rev-vdW-DF2": [-3.7, -0.4, 1.9], "optB88-vdW": [-6.0, -1.5, 1.2], "HSE06-D3(BJ)": [-7.2, -2.5, 0.2], "ωB97M-V": [-5.7, -1.7, 0.8], "spread": [3.5, 2.1, 1.7]}, "notes_on_the_results": {"doubts": ["Its top has no imaginary vibration among the atoms that were moved, so it's very flat, or needs more of the face to move.", "A path with a saddle 0.28 eV lower was passed over, for its poorer product or its other stages.", "The step C₃H₉OSi* + H* → C₃H₁₀OSi uses up a cell's 2 remaining acidic H, so by itself it can take at most 2 of its 4 molecules, and only thins the layer.", "The layer is crowded, in that its weakest molecule gains 0.4 eV less than a lone one in r²SCAN+rVV10. Any one molecule's loss can relieve that, so a fast loss may only thin the layer."]}}, "loss_by_H₂": {"equation": "C₃H₉Si* + H₂ → C₃H₁₀Si + H*", "doubts": ["Some of these results are doubtful; see the notes after them."], "reaction_energy_with_the_by_product_in_the_gas_eV": {"rev-vdW-DF2": 1.13, "optB88-vdW": 1.4, "HSE06-D3(BJ)": 1.21, "ωB97M-V": 1.29}, "vibrations": "calculated", "log10_rate_per_molecule_per_second": {"rev-vdW-DF2": [-24.9, -19.4, -15.7], "optB88-vdW": [-25.6, -20.0, -16.1], "HSE06-D3(BJ)": [-25.7, -16.2], "ωB97M-V": [-27.4, -21.4, -17.4]}, "notes_on_the_results": {"doubts": ["The layer is crowded, in that its weakest molecule gains 0.4 eV less than a lone one in r²SCAN+rVV10. Any one molecule's loss can relieve that, so a fast loss may only thin the layer."]}}}}, "precursor_on_a_full_layer": {"Ru(0001)": {"note": "These take the layer as given, though r²SCAN+rVV10 doesn't show it to stay at 150 or 250 or 350 °C.", "cell": "1.57 nm², with 163 atoms in the slab and its layer, 2×2 k-points and a cutoff of 540 eV", "doubts": ["Some of these results are doubtful; see the notes after them."], "not_searched": ["No further reaction was searched, since in the learned potential the precursor reacts freely with the face itself."], "whole_molecule": {"held_by": "bonding of its O to the face's Ru", "shortest_distances_Å": {"its O to the face's Ru": 1.97}, "height_of_its_Ru_above_the_undisturbed_layer's_highest_heavy_atom_Å": -1.5, "bader_charge_of_the_bound_molecule_e": -1.65, "binding_energy_eV": {"r²SCAN+rVV10": -2.79, "rev-vdW-DF2": -2.09, "optB88-vdW": -2.37, "spread": "0.70 eV (25%)"}, "vibrations": "estimated", "desorption": {"log10_prefactor_per_second_at_250_C": 17.7, "log10_rate_constant_per_second": {"r²SCAN+rVV10": [-15.3, -9.0, -4.7], "rev-vdW-DF2": [-7.0, -2.3, 0.9], "optB88-vdW": [-10.3, -4.9, -1.3], "spread": [8.3, 6.7, 5.6]}}}, "other_reactions": [{"equation": "RuO₄ → its products* (Ru–O parted)", "doubts": ["Some of these results are doubtful; see the notes after them."], "notes_on_the_results": {"doubts": ["No barrier was found.", "That nothing hinders its way from the gas is the learned potential's finding alone.", "The search moved inhibitors by up to 3.7 Å across the face, and the energies include that. No barrier to those moves was calculated, so the layer may block more than this shows."]}}], "notes_on_the_results": {"doubts": ["The search moved inhibitors by up to 1.5 Å across the face, and the energies include that. No barrier to those moves was calculated, so the layer may block more than this shows."]}}, "SiO₂": {"note": "These take the layer as given, though r²SCAN+rVV10 doesn't show it to stay at 350 °C.", "cell": "1.45 nm², with 149 atoms in the slab and its layer, 1×1 k-points and a cutoff of 540 eV", "whole_molecule": {"held_by": "hydrogen bonding of its O to the face's H", "shortest_distances_Å": {"its O to the face's H": 2.06}, "height_of_its_Ru_above_the_undisturbed_layer's_highest_heavy_atom_Å": -1.6, "bader_charge_of_the_bound_molecule_e": -0.07, "binding_energy_eV": {"r²SCAN+rVV10": -0.45, "rev-vdW-DF2": -0.19, "optB88-vdW": -0.43, "HSE06-D3(BJ)": -0.4, "spread": "0.26 eV (58%)"}, "vibrations": "estimated", "desorption": {"log10_prefactor_per_second_at_250_C": 15.4, "log10_rate_constant_per_second": {"r²SCAN+rVV10": [11.4, 12.1, 12.7], "rev-vdW-DF2": ["at once", "at once", "at once"], "optB88-vdW": [11.6, 12.3, 12.8], "HSE06-D3(BJ)": [11.9, 12.6, 13.0]}}}, "fastest_reaction_by_r²SCAN+rVV10_at_250_C": {"equation": "[C₃H₈Si]H* + RuO₄ → [C₃H₈Si]ORuO₂(OH)*, where the inhibitor's group is in square brackets", "doubts": ["Some of these results are doubtful; see the notes after them."], "sort": "an attack at a C–H bond of the inhibitor's, whose carbon is bonded to Si", "lengths_at_its_top_Å": {"C–H, parting": 1.44, "H–O, forming": 1.15, "C–O, forming": 2.15}, "vibrations": "calculated and estimated", "log10_prefactor_per_second_at_250_C": 12.0, "notes_on_the_results": {"doubts": ["Its saddle wasn't followed down to the reactants and the products."]}}, "other_reactions": [{"equation": "O–H* + RuO₄ → O–RuO₃(OH)*", "notes_on_the_results": {"doubts": ["At 250 °C its product mostly falls back."]}}]}}, "precursor_on_a_layer_with_one_molecule_missing": {"Ru(0001)": {"note": "These take the layer as given, though r²SCAN+rVV10 doesn't show it to stay at 150 or 250 or 350 °C.", "cell": "1.57 nm², with 142 atoms in the slab and its layer, 2×2 k-points and a cutoff of 540 eV", "not_searched": ["No further reaction was searched, since in the learned potential the precursor reacts freely with the face itself."], "whole_molecule": {"held_by": "bonding of its O to the face's Ru", "shortest_distances_Å": {"its O to the face's Ru": 1.94}, "height_of_its_Ru_above_the_undisturbed_layer's_highest_heavy_atom_Å": -1.8, "bader_charge_of_the_bound_molecule_e": -1.47, "binding_energy_eV": {"rev-vdW-DF2": -3.7, "optB88-vdW": -3.95}, "vibrations": "estimated", "desorption": {"log10_prefactor_per_second_at_250_C": 17.7, "log10_rate_constant_per_second": {"rev-vdW-DF2": [-26.2, -17.8, -12.1], "optB88-vdW": [-29.2, -20.2, -14.1]}}}, "fastest_reaction_by_r²SCAN+rVV10_at_250_C": {"equation": "RuO₄ → its products* (Ru–O parted)", "doubts": ["Some of these results are doubtful; see the notes after them."], "sort": "the reaction of a pose as DFT relaxed it", "reaction_energy_eV": {"r²SCAN+rVV10": -5.37, "rev-vdW-DF2": -4.58, "optB88-vdW": -4.74, "spread": "0.79 eV (15%)"}, "vibrations": "estimated", "notes_on_the_results": {"doubts": ["No barrier was found on the path to its product, so its rate is an upper limit.", "That nothing hinders its way from the gas is the learned potential's finding alone."]}}, "other_reactions": [{"equation": "RuO₄ → RuO₃* + O*", "doubts": ["Some of these results are doubtful; see the notes after them."], "r²SCAN+rVV10": {"reaction_energy_eV": -5.76}, "notes_on_the_results": {"doubts": ["Its saddle wasn't followed down to the reactants and the products."]}}]}, "SiO₂": {"note": "These take the layer as given, though r²SCAN+rVV10 doesn't show it to stay at 350 °C.", "cell": "1.45 nm², with 137 atoms in the slab and its layer, 1×1 k-points and a cutoff of 540 eV", "whole_molecule": {"held_by": "no bond or hydrogen bond, going by distances", "shortest_distances_Å": {"its O to an inhibitor's H": 2.54}, "height_of_its_Ru_above_the_undisturbed_layer's_highest_heavy_atom_Å": -0.6, "bader_charge_of_the_bound_molecule_e": -0.04, "binding_energy_eV": {"r²SCAN+rVV10": -0.49, "rev-vdW-DF2": -0.37, "optB88-vdW": -0.57, "HSE06-D3(BJ)": -0.52, "spread": "0.20 eV (41%)"}, "vibrations": "estimated", "desorption": {"log10_prefactor_per_second_at_250_C": 15.4, "log10_rate_constant_per_second": {"r²SCAN+rVV10": [10.9, 11.8, 12.3], "rev-vdW-DF2": [12.3, 12.9, "at once"], "optB88-vdW": [10.0, 11.0, 11.7], "HSE06-D3(BJ)": [10.5, 11.5, 12.1], "spread": [2.3, 1.9, null]}}}, "fastest_reaction_by_r²SCAN+rVV10_at_250_C": {"equation": "[C₃H₈Si]H* + RuO₄ → [C₃H₈Si]ORuO₂(OH)*, where the inhibitor's group is in square brackets", "sort": "an attack at a C–H bond of the inhibitor's, whose carbon is bonded to Si", "lengths_at_its_top_Å": {"C–H, parting": 1.39, "H–O, forming": 1.18, "C–O, forming": 2.26}, "reaction_energy_eV": {"r²SCAN+rVV10": -0.77, "rev-vdW-DF2": -0.44, "optB88-vdW": -0.56, "HSE06-D3(BJ)": -1.46, "spread": "1.02 eV (132%)"}, "vibrations": "calculated and estimated", "log10_prefactor_per_second_at_250_C": 11.6}, "other_reactions": [{"equation": "O–H* + RuO₄ → O–RuO₃(OH)*", "r²SCAN+rVV10": {"reaction_energy_eV": 0.64}, "notes_on_the_results": {"doubts": ["At 250 °C its product mostly falls back."]}}]}}, "comparison": {"about": "These are calculated steps on ideal slabs, and no forecast of whether or where a film grows, even where the methods agree. A rule that we built on such steps called 22 of 50 published cases of selective deposition rightly (44%), where always saying “no selectivity” gets 25. What follows comes from the same states as the rates above. The precursor's uptake is how often an empty site gains it for at least a second. Where the bound molecule stays that long, every collision is assumed to count, less any that a calculated saddle before that state turns back. Otherwise it's the collisions times the chance of its likeliest reaction that leaves its central atom there. It has a range where a product can fall back or carry that atom off, or where the whole molecule, if it ignored its neighbours, would fill most sites but leaves within a second, as the further step that uses that state up takes a second or no time. Where r²SCAN+rVV10 has a by-product leave within that second, its calculated exit is the further step, and gives no range. By our own criterion the inhibitor stays where a lone molecule takes the layer's form within 100 s at 100 Pa, and then can't return to the gas within a second. A form that loses an H to a metal, or an acidic one to a bare metallic nitride's N or a metal's adsorbed O (whose hop to the metal is assumed), stays instead unless it's over 0.2 eV uphill in free energy, with that H adsorbed or gone as H₂ at 0.1 Pa, and always where we lack the H's energy. The layer is then taken to be complete, unless heat removes one of its molecules, or takes one over the top of a scission on a metal (other than a β hydrogen's), within a second, which may only thin it, and the precursor then has no rate. Nor has it where a form that wouldn't last crosses such a top, or loses one of two fragments other than H, sooner than it returns to the gas. Otherwise, where no form stays the surface is taken to be clean, though a few molecules may still break there, and where only another form does, whose layer wasn't calculated, the precursor has no rate. A layer is full by our own cut-off on what a further molecule gains, and a missing molecule's site is as it was before the inhibitor came. Further bonds, cross-links and reactions of a molecule's leftover ligands are left out, and only a few sorts of loss were searched. A form that has given off a by-product is assumed not to return, though on a hydroxylated oxide it might, by taking a neighbouring OH's proton.", "the_inhibitor's_fate": {"Ru(0001)": {"note": "These leave out a possible way of decomposing, which wasn't searched.", "r²SCAN+rVV10": ["thins or decomposes", "thins or decomposes", "thins or decomposes"], "rev-vdW-DF2": ["thins or decomposes", "thins or decomposes", "thins or decomposes"], "optB88-vdW": ["thins or decomposes", "thins or decomposes", "thins or decomposes"]}, "SiO₂": {"r²SCAN+rVV10": ["stays", "stays", "is thinned by heat"], "rev-vdW-DF2": ["stays", "stays", "is thinned by heat"], "optB88-vdW": ["stays", "stays", "is thinned by heat"], "HSE06-D3(BJ)": ["stays", "stays", "is thinned by heat"], "ωB97M-V": ["stays", "stays", "is thinned by heat"]}}, "log10_of_the_precursor's_uptake_on_Ru(0001)_over_that_on_SiO₂": {"without the inhibitor": {"r²SCAN+rVV10": ["11.3 to 23.4", "10.0 to 22.0", "9.1 to 21.1"], "rev-vdW-DF2": ["12.2 to 24.7", "10.7 to 23.1", "9.6 to 21.9"], "optB88-vdW": ["10.1 to 22.2", "9.0 to 21.1", "8.2 to 20.3"], "spread": [2.5, 2.0, 1.6]}}, "at_250_C": {"the inhibitor": "By r²SCAN+rVV10, on Ru(0001) the inhibitor thins or decomposes, and on SiO₂ it stays. On Ru(0001) heat breaks up a better-held molecule of the layer in very roughly 10^-11 s (C₅H₁₄NSi* → CH₂* + C₄H₁₂NSi*, -0.7 eV), though its fragments may rejoin. What that leaves can differ from the calculated gap. On Ru(0001) H₂ removes a better-held molecule of the layer in about 10^-3 s (C₅H₁₄NSi* + H₂ → SiMe₃(NMe₂) + H*, +0.6 eV), which may only thin it, as it's crowded. What that leaves can differ from the calculated gap. On SiO₂ the inhibitor's own barrier is rough, as its top is no saddle. On SiO₂ heat removes a better-held molecule of the layer in very roughly 10^1 s (C₃H₉OSi* + H* → C₃H₁₀OSi, +2.2 eV), but that uses up the acidic H, and so only thins it. What that leaves can differ from the calculated gap. On SiO₂ one more molecule would still lower the free energy, by about 0.5 eV. On SiO₂ our full layer is denser than most measured trimethylsilyl layers on silica, so a real one may block far less.", "without the inhibitor": "By r²SCAN+rVV10, on Ru(0001) the precursor binds by 4.8 eV and stays, and is assumed to be taken up at every collision, which is an upper limit, as any barrier on its way in is left out. On SiO₂ the precursor is taken up by reacting (O–H* + RuO₄ → O–RuO₃(OH)*), at under 10^-10 s⁻¹, or at about 10^-6 s⁻¹ if that product, which can fall back, is used up at once. Its calculated uptake is at least tenfold faster on Ru(0001) by all 3 methods."}}}